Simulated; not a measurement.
{"formula": "Ca2NiOsO6", "space_group": "P2_1/c", "property": "Mössbauer parameters", "of": {"nucleus": "189Os"}, "method": {"name": "r²SCAN", "program": "dft", "known_error": "These runs use the DFT code's usual PAW data, as the ground state did."}, "notes": ["The parameters are for atoms at rest. Velocities are for the γ ray of 36.2 keV. They are calculated without the U, on the structure and in the magnetic order that r²SCAN+U gave. The coupling is eQVzz, for the ground level's tabulated quadrupole moment Q of +860 mb (Stone, IAEA, INDC(NDS)-0833, 2021).", "The hyperfine field rests on the calculated magnetic order, leaves out its orbital and dipolar parts, which can be as large, and isn't given as a value. It has hardly been tested at this nucleus, and may be several times off.", "The isomer shift is against a source of ¹⁸⁹Ir, from the density at the nucleus by a straight line that is fitted to the measured shifts of 5 sites. So few sites, none of them in an alloy, make the known error itself unsure, and three of them are complex ions, which we calculated in salts of our own choice. We haven't compared this nucleus's calculated couplings with measured ones.", "Spin–orbit coupling is left out, which can move the gradients at and beside Os. In our tests it moved some heavy elements' by next to nothing, and Bi's in Bi₂Se₃ by over half.", "The gradients are those of the magnetic state, whose order, uneven filling of the orbitals or slight distortion can give a site a gradient or an asymmetry that the structure's symmetry forbids.", "The gradient at Os depends on how its open d shell is filled, which spin–orbit coupling, left out here, can change. In our tests on four salts of Fe with nearly degenerate d orbitals, the splittings were mostly 1.6 to 3 times too large.", "The remaining notes are on the crystal's structure and ground state.", "The magnetic orders were compared without spin–orbit coupling, which is strong on Os, and can change which is lowest.", "r²SCAN+U can choose the wrong magnetic order, or give one to a crystal that really has none."], "caution": "The crystal's structure or ground state is in some doubt; see the notes after the results.", "structure": {"cell": {"a": 5.352, "b": 5.558, "c": 9.274, "beta": 124.7}, "sites": [["Ca", "4e", 0.2327, 0.0592, 0.7483], ["Ni", "2a", 0, 0, 0], ["Os", "2d", 0.5, 0, 0.5], ["O", "4e", 0.1594, 0.194, 0.4508], ["O", "4e", 0.2677, 0.7116, 0.4524], ["O", "4e", 0.3522, 0.0278, 0.2582]], "relaxed_in": "r²SCAN+U (U = 2.4 eV on Ni)", "starting_structure": "a calculated one from the Materials Project"}, "values": {"sites": {"Os": {"isomer_shift_mm_per_s": -0.88, "quadrupole_coupling_mm_per_s": 16.85, "Vzz_1e21_V_per_m2": 23.7, "asymmetry": 0.22, "Vzz_axis": "at 55° to its shortest bond (to O)", "contact_hyperfine_field_T": null}}}, "ground_state": {"method": "r²SCAN+U", "program": "dft", "energy_above_hull_meV_per_atom": 0, "magnetic_order": "ferrimagnetic"}, "notes_on_the_results": {"notes": ["At Os the calculation gives a contact hyperfine field of size 89.6 T.", "By Löwdin's projections in the DFT code, Os's d orbitals hold 5.63 electrons, and dxy + dx²−y² − (dxz + dyz)/2 − dz² is +0.28, with z along the axis of Vzz. These counts move charge from anions to cations, so they compare only between sites with like neighbours, and to about 0.03 electron. A positive imbalance makes Vzz more positive, but uneven p orbitals, which aren't counted, often outweigh it.", "The remaining notes are on the crystal's structure and ground state.", "The electrons with a U may settle in several states, and this is the lowest that a search found in this cell.", "The crystal comes out as a metal with its U, which suits insulators: a U favours moments, and an order of charges or orbitals that would open a gap can be missed.", "Spin–orbit coupling takes the ground state's density of states at the Fermi level from 0.24 to 0.15 per eV per atom."]}, "run_times": {"this_property": ["r²SCAN single point with electric field gradients (20 atoms, 840 k-points, spin-polarised): 2.0 min on 16 vCPUs (Intel Xeon).", "r²SCAN single point with electric field gradients on a coarser k-mesh as a check (20 atoms, 392 k-points, spin-polarised): 1.8 min on 16 vCPUs (Intel Xeon).", "r²SCAN single point (20 atoms, 36 k-points, spin-polarised): 46 s on 4 vCPUs (AMD EPYC).", "r²SCAN single point, 2 runs (20 atoms, 392 k-points, spin-polarised): 75 to 91 s each on 16 vCPUs (AMD EPYC).", "Together these used 1.8 vCPU-hours."]}}